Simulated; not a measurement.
{"formula": "TaNb6Mo", "space_group": "Cmmm", "property": "Bader charges", "method": {"name": "r²SCAN, with Bader's analysis of the density", "program": "our DFT code", "known_error": "In our tests on over 100 crystals, our DFT code's and VASP's mean charges of an element differed by 0.01 e in the median, and by about 0.3 e at most, in perchlorates, where our DFT code's match a calculation with all the electrons."}, "notes": ["Sites are numbered by element in the order of the structure's list, and are given only where an element's atoms differ by 0.05 e or more.", "A Bader charge is not an oxidation state: in a salt it's usually smaller, and in an alloy it also counts how the atoms share the space.", "Our own script averages the atoms' charges, and gives any maximum of the density on a bond between two like atoms of a non-metal or metalloid to those atoms.", "Electrons between the atoms, as in an electride, count as an atom's unless the density has a maximum there.", "The values leave out spin–orbit coupling."], "values": {"mean_charges_e": {"Ta": -0.15, "Nb": 0.14, "Mo": -0.71}, "charges_of_unlike_sites_e": {"Nb1": 0.17, "Nb2": 0.18, "Nb3": 0.07}, "mean_basin_volumes_Å3": {"Ta": 18.9, "Nb": 17.1, "Mo": 19.6}}, "structure": {"cell": {"a": 6.576, "b": 9.246, "c": 4.651}, "sites": [["Ta", "2a", 0, 0, 0], ["Nb", "4e", 0.25, 0.25, 0], ["Nb", "4h", 0.2588, 0, 0.5], ["Nb", "4j", 0, 0.245, 0.5], ["Mo", "2b", 0.5, 0, 0]], "relaxed_in": "r²SCAN", "starting_structure": "a calculated one from the Alexandria database"}, "ground_state": {"method": "r²SCAN", "program": "our DFT code", "energy_above_hull_meV_per_atom": 25, "magnetic_order": "none"}, "run_times": {"this_property": ["Our DFT code, r²SCAN single point with Bader charges (8 atoms, 648 k-points): 58 s on 4 vCPUs (AMD EPYC)."]}}